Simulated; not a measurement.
{"material": "amorphous Ge₀.₆Al₀.₄O₁.₈ on 4H-SiC", "family": "amorphous insulators on GaN and silicon carbide", "design": {"channel": "4H-SiC", "host": "Ge", "guest": "Al", "share": 0.4, "nitrogen": 0}, "what": "band alignment of amorphous Ge₀.₆Al₀.₄O₁.₈ on 4H-SiC(0001)", "method": "The line-up is the mean of 10 stacks in r²SCAN, and the insulator's edges are the median of 6 vibrating cells in dielectric-dependent PBE0. All were quenched with the learned potential PET-MAD. The channel's edges are HSE06's, with spin–orbit coupling. The code is our DFT code, but for the channel's lattice and spin–orbit shift and the permittivity, which are VASP's. The interfaces are abrupt, with no interlayer. A stack has a gap if r²SCAN gives it over 0.3 eV at its one k-point. The others are averaged in, and the barriers are unsound if they are the majority. The optical permittivity is from r²SCAN in VASP.", "check_against_measurements": {"summary": "Barriers for holes were compared with 18 photoemission values from three groups, mostly of simple oxides on GaN. A change of insulator within one group's values was 0.63 eV off, against 1.03 eV for predicting no change, but among the metal oxides alone it was hardly better than predicting no change. Barriers for electrons failed the same check (1.6 eV off, no better than no change), and oxynitrides, the interface's own dipole and the other properties are unchecked.", "properties": {"barrier for holes": {"bar": "missed, with an error in a change of 0.63 eV, where 0.5 was allowed and predicting no change gives 1.03", "least_change_taken_as_resolved": "0.65 eV"}}, "failed": {"barrier for electrons": "an error in a change of 1.63 eV, against a bar of 0.50 and 1.60 for predicting no change"}}, "known_limit": "Against 12 measured cases on GaN and SiC, ten of this method's conduction edges were within about 0.8 eV, as often high as low. MgO's was about 3 eV too low, and that of an oxide of Al and Ti 1.5 eV too high. So a change in the barrier for electrons between insulators was no better than predicting none.", "caveats": ["By our own rule, a cell is partly crystallised if its cations' strongest Bragg peak is over half a perfect crystal's. Glassy ones have 0.15 to 0.4 of it, and some lie between.", "The hybrid's gaps of these glasses can miss those of real films by about 2 eV either way. Silica's is 9.9 eV against a measured 8.9 (Afanas'ev and Stesmans, 2000), and MgO's barriers on GaN are 2.3 eV for holes and 0.1 for electrons, against a measured 1.2 and 2.8 (Supardan and colleagues, 2019)."], "percent_of_stacks_with_a_gap": 80.0, "channel_gap_ev": 3.137, "values": {"electron_barrier_ev": 0.204, "hole_barrier_ev": 3.322, "insulator_gap_ev": 6.663, "density_g_cm3": 3.219, "optical_permittivity": 2.498}, "standard_errors_of_sampling": {"electron_barrier_ev": 0.241, "hole_barrier_ev": 0.232, "insulator_gap_ev": 0.145, "density_g_cm3": 0.047, "optical_permittivity": 0.027}, "partly_crystallised_but_counted_with_the_rest": {"stacks": "0 of 10", "cells_of_the_glass": "0 of 6"}, "definitions": "The barrier for holes is the channel's valence edge less the insulator's, and that for electrons is the insulator's conduction edge less the channel's. By our own rule, the glass's valence edge passes over one filled level for every 20 anions, which in oxides usually puts it 0.2 to 0.7 eV under the highest, and with nitrogen can put it further. Its conduction edge passes over up to as many empty levels that are spread over fewer than ten atoms.", "run_times": ["r²SCAN and HSE06 on the channel's crystal in our DFT code (8 atoms): 8 s on 16 vCPUs (Intel Xeon).", "melt, quench and vibrations of the glass with PET-MAD, 6 runs (112 atoms): 2,410 to 2,509 s each on 4 vCPUs (AMD EPYC).", "r²SCAN relaxation of the glass in our DFT code, 6 runs (112 atoms): 117 to 485 s each on 16 vCPUs (AMD EPYC, Intel Xeon).", "levels of the glass in our DFT code, once with HSE06 and twice with dielectric-dependent PBE0, 6 runs (112 atoms): 287 to 1,444 s each on 16 vCPUs (AMD EPYC, Intel Xeon).", "melt and quench of the insulator on the channel with PET-MAD, 10 runs (292 atoms): 1,281 to 2,148 s each on 16 vCPUs (AMD EPYC, Intel Xeon).", "r²SCAN relaxation of the stack in our DFT code, 10 runs (388 atoms): 254 to 782 s each on 16 vCPUs (Intel Xeon)."]}